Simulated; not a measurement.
{"formula": "Y2ScCu3Ga4", "space_group": "P-4m2", "property": "relaxed structure and formation energy", "method": {"name": "r²SCAN", "program": "our DFT code", "known_error": "On alloys and other crystals with few anions or none in our tests, it missed measured formation enthalpies by 0.05 eV per atom and volumes by 1.5% on average. Its competing phases and elements may have used any of our builds. Put on one zero, their energies agreed within 0.13 meV per atom in nine of ten, but about one magnetic run in fifty ended in another state."}, "notes": ["A learned potential took the relaxation's first steps, and DFT finished it. No distortion of lower symmetry was looked for, except any that an order of spins or orbitals brings, so the crystal may be unstable against one.", "The hull is built from a list of measured and predicted phases of these elements, in the same method. Most of those were relaxed by a learned potential and then loosely by DFT, which in a few left the potential's cell as it was.", "In our tests the cohesive energies of 22 transition metals missed by 0.4 eV per atom on average, and a compound carries its elements' errors in proportion.", "The states at the Fermi level are averaged over about 0.1 eV.", "A label such as Cu1 counts that element's sites, in the structure's order.", "Our list of phases has no other structure of this formula, so none was compared."], "values": {"formation_energy_eV_per_atom": -0.493, "energy_above_hull_meV_per_atom": 94, "cohesive_energy_eV_per_atom": 4.02, "band_gap_eV": 0.0, "states_at_fermi_level_per_eV_per_atom": 0.49, "unenhanced_sommerfeld_coefficient_mJ_per_K2_per_mol_of_atoms": 1.15, "density_g_per_cm3": 6.33, "volume_Å3_per_atom": 18.15, "magnetic_order": "none", "dimensions_of_bonding": 3, "is_polar": false, "nearest_neighbours_Å": {"Cu–Ga": 2.37, "Sc–Ga": 2.7, "Y–Cu": 3.06}, "neighbours": {"Y": "6 Cu (4 at 3.06 and 2 at 3.65 Å), 8 Ga (4 at 3.11 and 4 at 3.25 Å) and 2 Sc at 3.65 Å", "Sc": "4 Ga at 2.70 Å, 4 Cu at 2.85 Å and 4 Y at 3.65 Å", "Cu1": "4 Ga at 2.70 Å, 4 Sc at 2.85 Å and 4 Y at 3.65 Å", "Cu2": "5 Ga (1 at 2.37 and 4 at 2.47 Å) and 4 Y at 3.06 Å", "Ga1 and Ga2": "4 Cu at 2.47 Å, 4 Ga at 2.85 Å and 4 Y at 3.25 Å [distorted cuboctahedron]", "Ga3": "3 Cu (1 at 2.37 and 2 at 2.70 Å), 2 Sc at 2.70 Å and 4 Y at 3.11 Å"}, "lowest_mixture_of_other_formulas": [{"formula": "YScCu2Ga2", "space_group": "P-3m1", "share_of_atoms": 0.6, "formation_energy_eV_per_atom": -0.58, "structure_is_from": "Alexandria"}, {"formula": "YCuGa2", "space_group": "Cmcm", "share_of_atoms": 0.4, "formation_energy_eV_per_atom": -0.596, "structure_is_by_analogy": true}], "energy_above_that_mixture_meV_per_atom": 94}, "structure": {"cell": {"a": 4.028, "c": 11.187}, "sites": [["Y", "2g", 0, 0.5, 0.2718], ["Sc", "1a", 0, 0, 0], ["Cu", "1b", 0.5, 0.5, 0], ["Cu", "2g", 0, 0.5, 0.6276], ["Ga", "1c", 0.5, 0.5, 0.5], ["Ga", "1d", 0, 0, 0.5], ["Ga", "2g", 0, 0.5, 0.8398]], "relaxed_in": "r²SCAN", "before_relaxation": {"source": "a calculated one from the Alexandria database", "space_group": "P-4m2", "cell": {"a": 4.076, "c": 11.199}, "sites": [["Y", "2g", 0, 0.5, 0.2702], ["Sc", "1a", 0, 0, 0], ["Cu", "1b", 0.5, 0.5, 0], ["Cu", "2g", 0, 0.5, 0.6276], ["Ga", "1c", 0.5, 0.5, 0.5], ["Ga", "1d", 0, 0, 0.5], ["Ga", "2g", 0, 0.5, 0.8405]]}}, "repeats": [{"of": "relaxation and ground state", "report": ["VASP relaxed Y₂ScCu₃Ga₄ again in r²SCAN, from our DFT code's structure but with its own starting spins, with VASP's own PAW files and energies of the elements. Our DFT code's values are in brackets.", "It has space group P-4m2, with a = 4.027 Å (4.028 Å), c = 11.197 Å (11.187 Å), and no atom shifted by more than 0.004 Å within the cell.", "Formation energy: −0.494 eV per atom (−0.493).", "Volume: 18.16 Å³ per atom (18.15).", "Gap: 0.00 eV (0.00)."], "run_times": {"this_calculation": ["The learned potential PET-OMat, finite-difference Hessian to precondition DFT's relaxation, 2 runs (10 atoms): 8 s each on 4 vCPUs (Intel Xeon)."]}}], "notes_on_the_results": {"notes": ["The formation energy is relative to hcp Y (ferromagnetic in r²SCAN, unlike the real metal; the moments lower that metal by about 40 meV per Y atom), hcp Sc (ferromagnetic in r²SCAN, unlike the real metal; the moments lower that metal by about 40 meV per Sc atom), fcc Cu and α-Ga.", "No lower state came from starting with parallel or opposed spins."]}, "run_times": {"relaxation_and_ground_state": ["The learned potential PET-MAD, first guess at the structure, which DFT may not use (10 atoms): 16 s on 4 vCPUs (Intel Xeon).", "Our DFT code, r²SCAN single point, 8 runs (10 atoms): from 15 s (200 k-points, light settings) to 48 s (486 k-points) on 4 vCPUs (Intel Xeon), summing to 3.6 min.", "Our DFT code, r²SCAN single point, 3 runs (20 atoms, spin-polarised, light settings): from 17 s (100 k-points) to 39 s (98 k-points) on 16 vCPUs, summing to 80 s.", "Our DFT code, r²SCAN relaxation (10 atoms, 200 k-points, 5 steps): 61 s on 4 vCPUs (Intel Xeon).", "Our DFT code, r²SCAN single point with band energies (10 atoms, 256 k-points, bands at 126 k-points): 10 s on 16 vCPUs (AMD EPYC).", "Together these used 44 vCPU-minutes."]}}